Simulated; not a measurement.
{"formula": "Ca12Al14O33", "space_group": "I-4", "property": "the gap and the moments in HISS, a hybrid with two range separations", "method": {"name": "a middle-range hybrid, starting from the crystal as relaxed in r²SCAN", "program": "dft", "run_in": "HISS", "in_general": "HISS has exact exchange only at middle range (Lucero et al., 2012). Spin–orbit coupling and zero-point motion are left out. Allowing for those, in our tests it usually beat HSE06 in main-group semiconductors above 1.5 eV (tetrahedral ones mostly within 0.3), copper and silver halides, and wide-gap ionic crystals, though there it stays too narrow. Narrower gaps were too wide, and transition-metal oxides' by up to 3 eV. The DFT code gives the levels and the moments, and our own scripts find the band edges among them.", "caveats": ["The authors of HISS fitted its three parameters partly to the band gaps of a small set of solids, and this crystal may have been among them.", "The real crystal has an extra oxide ion in a sixth of its cages, at random. This is an ordered model of it."]}, "notes": ["The DFT code calculated the crystal as relaxed in r²SCAN, with no atom moved, in HISS, which has exact exchange only at middle range, on PBE: at most 36%, where two electrons are 0.8 Å apart, and none where they meet or are far apart."], "values": {"band_gap_by_HISS_in_eV": 3.78, "excess_of_the_least_direct_gap_over_the_band_gap_by_HISS_in_eV": 0}, "structure": {"cell": {"a": 12.002, "c": 11.903}, "sites": [["Ca", "4e", 0, 0, 0.3213], ["Ca", "4f", 0, 0.5, 0.5144], ["Ca", "8g", 0.1113, 0.2468, 0.1227], ["Ca", "8g", 0.1352, 0.7543, 0.6232], ["Al", "2a", 0, 0, 0], ["Al", "2c", 0, 0.5, 0.25], ["Al", "8g", 0.0165, 0.7692, 0.8567], ["Al", "8g", 0.0181, 0.7304, 0.3925], ["Al", "8g", 0.1259, 0.2504, 0.6256], ["O", "2b", 0, 0, 0.5], ["O", "8g", 0.0353, 0.192, 0.7232], ["O", "8g", 0.0373, 0.308, 0.5249], ["O", "8g", 0.058, 0.5972, 0.3411], ["O", "8g", 0.0594, 0.8932, 0.9207], ["O", "8g", 0.0675, 0.3181, 0.9364], ["O", "8g", 0.0691, 0.1938, 0.3068], ["O", "8g", 0.1473, 0.7114, 0.816], ["O", "8g", 0.1534, 0.7797, 0.4273]], "relaxed_in": "r²SCAN", "starting_structure": "a calculated one from the Alexandria database"}, "notes_on_the_results": {"notes": ["Band gap (HISS): 3.78 eV, direct, at Γ. r²SCAN's own gap is 2.26 eV, and direct."]}, "run_times": {"this_calculation": ["HISS single point with band energies (59 atoms, 16 k-points, bands at 2 k-points): 3.7 min on 32 vCPUs (AMD EPYC)."]}}